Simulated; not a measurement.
{"formula": "KNa2Sb", "space_group": "Fm-3m", "property": "lattice thermal conductivity", "of": {"temperature_K": 600}, "method": {"name": "the phonons' Boltzmann equation with three-phonon, four-phonon and isotope scattering, and wave-like tunnelling between branches, on forces from r²SCAN+rVV10", "program": "The DFT code, phono3py 4.13 and FourPhonon 1.3, with our own scripts for the force constants", "known_error": "In our tests near 300 K, some in PBEsol, crystals that were too anharmonic for this method or had imaginary modes came out at 0.3 to 4 times the measured value."}, "notes": ["The crystal is taken as perfectly ordered, and any mixing of its elements on one kind of site, as in a solid solution, would usually lower the conductivity, and greatly if their masses differ widely.", "Wavevectors q are in the reciprocal axes of the conventional cell.", "The values leave out spin–orbit coupling.", "The remaining notes are on the crystal's structure and ground state.", "The gap in r²SCAN+rVV10 is typically 20 to 30% too narrow, by our tests.", "With spin–orbit coupling a gap in r²SCAN+rVV10 is usually too narrow, so it needn't be nearer the real one than the gap without."], "caution": "Some of these results are doubtful; see the notes after them.", "values": {"conductivity_W_per_m_K": null}, "structure": {"cell": {"a": 7.669}, "sites": [["K", "4a", 0, 0, 0], ["Na", "8c", 0.25, 0.25, 0.25], ["Sb", "4b", 0.5, 0.5, 0.5]], "relaxed_in": "r²SCAN+rVV10", "starting_structure": "a calculated one from the Materials Project"}, "ground_state": {"method": "r²SCAN+rVV10", "program": "dft", "energy_above_hull_meV_per_atom": 0, "magnetic_order": "none"}, "notes_on_the_results": {"notes": ["The conductivity isn't settled, since in displacements as large as thermal motion's at 600 K the cubic forces are 30.9% of the harmonic ones, and we trust force constants of the lattice at rest only up to 30%. The fitted force constants give no imaginary phonon.", "Its phonons' widths are on average 10.9% of their frequencies, where we trust this perturbation theory only up to 8%. The solution itself came to 0.75 W/(m K), as a mean over directions. That and the figures below may be far off, and count as no values. In our tests, crystals that were too anharmonic mostly came out at 0.4 to 0.9 times their measured conductivities, but CuI at 4 times. The force constants were fitted to the forces in 72 randomly displaced supercells, with Born charges found by perturbation theory with r²SCAN.", "The heat capacity is 1.46 MJ/(m³ K). In displacements as large as classical thermal motion's, the cubic forces are 31% of the harmonic ones. The strongest bonds set that figure, which says little of a loosely held atom. Over all the modes, most of which carry little heat, the phonons' widths are on average 10.9% of their frequencies. Four-phonon collisions make 24% of the scattering of those that carry the heat.", "Half of the heat is carried by phonons below 49 cm⁻¹, and nine tenths below 129, in a spectrum that reaches 191. Half is carried by free paths of over 3.3 nm, in modes that hold 2.6% of the heat capacity. Half is carried by phonons that are faster than 2.0 km/s, and half by those that live longer than 1.4 ps. These medians follow whichever modes still carry the heat, so more scattering can raise them.", "By frequency, in steps of 20 cm⁻¹ from zero, the shares of the heat are 7, 33, 21, 14, 9, 4, 5 and 3%, with 4% above 160. By branch, counted from the lowest at each wavevector, the first 6 carry 27, 20, 27, 3, 4 and 8%, and the other 6 together 11%.", "These are the 8 modes with the largest shares of the heat on this mesh of 3,375 wavevectors, each with its number of equivalent wavevectors, its frequency, speed and lifetime, and their joint share: branch 3 at q = (1/15, 1/15, 1/15), ×8, 20 cm⁻¹, 4.0 km/s, 11 ps, 4.5%; branch 3 at q = (2/15, 0, 0), ×6, 21 cm⁻¹, 3.5 km/s, 15 ps, 3.4%; branch 3 at q = (1/5, 1/15, 1/15), ×24, 36 cm⁻¹, 3.6 km/s, 3.8 ps, 2.9%; branch 1 at q = (1/5, 1/15, 1/15), ×24, 21 cm⁻¹, 2.3 km/s, 7.0 ps, 2.1%; branch 3 at q = (2/15, 2/15, 0), ×12, 32 cm⁻¹, 3.7 km/s, 4.3 ps, 1.9%; branch 2 at q = (1/15, 1/15, 1/15), ×8, 11 cm⁻¹, 2.1 km/s, 14 ps, 1.7%; branch 1 at q = (1/15, 1/15, 1/15), ×8, 11 cm⁻¹, 2.1 km/s, 14 ps, 1.7%; branch 1 at q = (1/3, 1/5, 1/15), ×48, 34 cm⁻¹, 2.0 km/s, 4.1 ps, 1.6%. The modes nearest Γ also stand for the longer waves that the mesh misses, so their shares, and those of the lowest frequencies, depend on the mesh. The four-phonon rates are sampled at random, so the lifetime and share of a mode that is scattered mostly that way can be far off.", "It would be 30% higher without four-phonon scattering, the same with one isotope of each element, and 2% lower by relaxation times, which treat every collision as resisting the flow. Tunnelling between modes gives 22% of it, or 0.17 W/(m K), which is left out of the shares of the heat above. Our own correction for the longest sound waves, which phono3py's mesh samples poorly, gives 6% of the conductivity. In grains of 100 nm, whose walls scatter every phonon, it is 0.70 W/(m K), or 93% as much. Of the heat in those grains, tunnelling aside, half is carried below 52 cm⁻¹ and nine tenths below 131, and the lowest three branches carry 71%. Tunnelling isn't calculated again for the mean values without four-phonon scattering, with one isotope of each element and in grains, but is held at 0.17 W/(m K).", "By the fitted force constants, the lowest optical mode at Γ is 99 cm⁻¹, with 51% of its kinetic energy on K, 38% on Sb and 12% on Na; and the lowest mode of the waves that double the cell, at X, is 59 cm⁻¹, moving the atoms mostly across the wavevector, with 59% of its kinetic energy on K, 29% on Na and 12% on Sb.", "At 600 K its phonons are strongly damped. Heat then also shifts their frequencies, which is left out, and can change the value by a third or more.", "A separate calculation of its harmonic spectrum, by frozen waves, found no imaginary mode at its own wavevectors."]}, "run_times": {"this_property": ["Drawing of randomly displaced supercells: 1 s on 4 vCPUs (AMD EPYC).", "r²SCAN+rVV10 single point, 36 runs: from 10 s (16 atoms, 12 k-points) to 24 s (32 atoms, 6 k-points) on 4 vCPUs (AMD EPYC), summing to 10 min.", "r²SCAN+rVV10 single point, 40 runs: from 8 s (32 atoms, 2×2×2 k-mesh) to 25 s (32 atoms, 30 k-points) on 16 vCPUs (AMD EPYC), summing to 7.2 min.", "r²SCAN DFPT permittivity and Born charges with their ground state (4 atoms, 6×6×6 k-mesh, further k-points of its own for the field's response): 23 s on 4 vCPUs (AMD EPYC).", "phono3py and FourPhonon, phonon Boltzmann transport with three-phonon scattering and randomly sampled four-phonon processes, after a fit of force constants to given forces (4 atoms, 3,375 three-phonon q-points): 2.0 min on 16 vCPUs (AMD EPYC).", "Together these used 3.2 vCPU-hours."]}}